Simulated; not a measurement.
{"formula": "Mg4Rh3Cu", "space_group": "I4/mmm", "property": "relaxed structure and formation energy", "method": {"name": "r²SCAN", "program": "dft", "known_error": "On alloys and other crystals with few anions or none in our tests, it missed measured formation enthalpies by 0.05 eV per atom and volumes by 1.5% on average. Its competing phases and elements may have used one too. Put on one zero, their energies agreed within 0.13 meV per atom in nine of ten, but about one magnetic run in fifty ended in another state."}, "notes": ["A learned potential took the relaxation's first steps, and DFT finished it. No distortion of lower symmetry was looked for, except any that an order of spins or orbitals brings, so the crystal may be unstable against one.", "The hull is built from a list of measured and predicted phases of these elements, in the same method. Most of those were relaxed by a learned potential and then loosely by DFT, which in a few left the potential's cell as it was.", "In our tests the cohesive energies of 22 transition metals missed by 0.4 eV per atom on average, and a compound carries its elements' errors in proportion.", "The states at the Fermi level are averaged over about 0.1 eV.", "A label such as Rh1 counts that element's sites, in the structure's order.", "The formation energy is relative to hcp Mg, fcc Rh and fcc Cu.", "Our list of phases has no other structure of this formula, so none was compared."], "structure": {"cell": {"a": 4.377, "c": 12.322}, "sites": [["Mg", "8g", 0, 0.5, 0.1276], ["Rh", "2a", 0, 0, 0], ["Rh", "4e", 0, 0, 0.2508], ["Cu", "2b", 0, 0, 0.5]], "relaxed_in": "r²SCAN", "before_relaxation": {"source": "a calculated one from the Alexandria database", "space_group": "I4/mmm", "cell": {"a": 4.426, "c": 12.449}, "sites": [["Mg", "8g", 0, 0.5, 0.1276], ["Rh", "2a", 0, 0, 0], ["Rh", "4e", 0, 0, 0.2507], ["Cu", "2b", 0, 0, 0.5]]}}, "values": {"formation_energy_eV_per_atom": -0.419, "energy_above_hull_meV_per_atom": 2, "cohesive_energy_eV_per_atom": 3.8, "band_gap_eV": 0.0, "states_at_fermi_level_per_eV_per_atom": 0.31, "unenhanced_sommerfeld_coefficient_mJ_per_K2_per_mol_of_atoms": 0.72, "density_g_per_cm3": 6.6, "volume_Å3_per_atom": 14.76, "magnetic_order": "none", "dimensions_of_bonding": 3, "is_polar": false, "nearest_neighbours_Å": {"Mg–Rh": 2.65, "Mg–Cu": 2.7}, "neighbours": {"Mg": "6 Rh (2 at 2.65, 2 at 2.66 and 2 at 2.70 Å), 2 Cu at 2.70 Å and 6 Mg (1 at 3.02, 4 at 3.10 and 1 at 3.14 Å)", "Rh1": "8 Mg at 2.70 Å, 2 Rh at 3.09 Å and 4 Cu at 3.10 Å", "Rh2": "8 Mg (4 at 2.65 and 4 at 2.66 Å), 1 Cu at 3.07 Å and 5 Rh (1 at 3.09 and 4 at 3.10 Å)", "Cu": "8 Mg at 2.70 Å and 6 Rh (2 at 3.07 and 4 at 3.10 Å)"}, "lowest_mixture_of_other_formulas": [{"formula": "Mg3Rh2Cu", "space_group": "Cmmm", "share_of_atoms": 0.5, "formation_energy_eV_per_atom": -0.401, "structure_is_from": "Alexandria"}, {"formula": "Mg6Rh5Cu", "space_group": "Immm", "share_of_atoms": 0.5, "formation_energy_eV_per_atom": -0.441, "structure_is_from": "Alexandria"}], "energy_above_that_mixture_meV_per_atom": 2}, "notes_on_the_results": {"notes": ["The relaxed crystal is itself among the listed phases, one from Alexandria.", "No lower state came from starting with parallel spins."]}, "run_times": {"relaxation_and_ground_state": ["The learned potential PET-MAD, first guess at the structure, which DFT may not use (8 atoms): 16 s on 4 vCPUs (Intel Xeon).", "r²SCAN single point, 5 runs (8 atoms): from 11 s (72 k-points, spin-polarised) to 17 s (256 k-points, spin-polarised, light settings) on 4 vCPUs (AMD EPYC), summing to 67 s.", "r²SCAN relaxation (8 atoms, 400 k-points, 5 steps): 22 s on 4 vCPUs (AMD EPYC).", "r²SCAN single point with band energies (8 atoms, 400 k-points, bands at 172 k-points): 25 s on 4 vCPUs (AMD EPYC).", "Together these used 8.7 vCPU-minutes."]}}